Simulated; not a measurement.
{"formula": "Cd2TeS", "space_group": "I-42d", "property": "infrared spectrum", "method": {"name": "r²SCAN+rVV10, from the harmonic vibrations at Γ and the Born charges, with the response to a field in r²SCAN", "program": "dft", "known_error": "In our tests of r²SCAN on 200 measured infrared and Raman lines of 41 crystals, half of the frequencies were within 1.6% and nine in ten within 7%, soft ones worst, but no intensity was compared with a measurement."}, "notes": ["By symmetry, the optical modes are A1 + 3B1, seen in Raman spectra alone; 3B2 + 6E, seen in both Raman and infrared spectra; and 2A2, seen in neither.", "Only a few kinds of bond are examined in naming a mode's motion, so it may also stretch others.", "The lines are at their harmonic, transverse frequencies. Stability away from Γ wasn't calculated. Intensities are areas, averaged over directions and for a mole of the formula as it's written. A relative one has the largest as 100, and is null where symmetry forbids the line. Brackets give the direction of the field that is absorbed. Only the main shares of the kinetic energy are given.", "The values leave out spin–orbit coupling.", "The remaining notes are on the crystal's structure and ground state.", "Without spin–orbit coupling, a narrow gap in r²SCAN+rVV10 of a compound of Sb, Te, Hg or Tl can be too wide as well as too narrow.", "With spin–orbit coupling a gap in r²SCAN+rVV10 is usually too narrow, so it needn't be nearer the real one than the gap without."], "caution": "The crystal's structure or ground state is in some doubt; see the notes after the results.", "structure": {"cell": {"a": 6.185, "c": 12.311}, "sites": [["Cd", "8d", 0.2867, 0.25, 0.125], ["Te", "4a", 0, 0, 0], ["S", "4b", 0, 0, 0.5]], "relaxed_in": "r²SCAN+rVV10", "starting_structure": "a calculated one from the Alexandria database"}, "values": {"infrared_active_lines": 9, "strongest_line_cm-1": 246, "its_intensity_km_per_mol": 374, "total_intensity_km_per_mol": 945, "highest_polar_longitudinal_frequency_cm-1": 288, "lines": [{"frequency_cm-1": 39, "symmetry": "E (⊥ c)", "relative_intensity": 0, "raman_active": true, "kinetic_energy": "Cd 68%, Te 30%"}, {"frequency_cm-1": 55, "symmetry": "E (⊥ c)", "relative_intensity": 0, "raman_active": true, "kinetic_energy": "Cd 85%"}, {"frequency_cm-1": 58, "symmetry": "B1", "relative_intensity": null, "raman_active": true, "kinetic_energy": "Cd 67%, Te 30%"}, {"frequency_cm-1": 61, "symmetry": "B2 (∥ c)", "relative_intensity": 0, "raman_active": true, "kinetic_energy": "Cd 77%"}, {"frequency_cm-1": 123, "symmetry": "A2", "relative_intensity": null, "raman_active": false, "kinetic_energy": "Cd 100%"}, {"frequency_cm-1": 125, "symmetry": "A1", "relative_intensity": null, "raman_active": true, "kinetic_energy": "Cd 100%"}, {"frequency_cm-1": 142, "symmetry": "B2 (∥ c)", "relative_intensity": 24, "raman_active": true, "kinetic_energy": "Te 51%, Cd 49%"}, {"frequency_cm-1": 142, "symmetry": "E (⊥ c)", "relative_intensity": 42, "raman_active": true, "kinetic_energy": "Te 63%, Cd 37%"}, {"frequency_cm-1": 144, "symmetry": "A2", "relative_intensity": null, "raman_active": false, "kinetic_energy": "Cd 100%"}, {"frequency_cm-1": 148, "symmetry": "B1", "relative_intensity": null, "raman_active": true, "kinetic_energy": "Te 70%, Cd 29%"}, {"frequency_cm-1": 151, "symmetry": "E (⊥ c)", "relative_intensity": 9, "raman_active": true, "kinetic_energy": "Te 67%, Cd 32%"}, {"frequency_cm-1": 246, "symmetry": "E (⊥ c)", "relative_intensity": 100, "raman_active": true, "kinetic_energy": "S 91%", "motion": "stretches Cd–S"}, {"frequency_cm-1": 259, "symmetry": "B2 (∥ c)", "relative_intensity": 61, "raman_active": true, "kinetic_energy": "S 84%, Cd 15%", "motion": "stretches Cd–S"}, {"frequency_cm-1": 270, "symmetry": "E (⊥ c)", "relative_intensity": 17, "raman_active": true, "kinetic_energy": "S 88%", "motion": "stretches Cd–S"}, {"frequency_cm-1": 274, "symmetry": "B1", "relative_intensity": null, "raman_active": true, "kinetic_energy": "S 96%", "motion": "stretches Cd–S"}]}, "ground_state": {"method": "r²SCAN+rVV10", "program": "dft", "energy_above_hull_meV_per_atom": 19, "magnetic_order": "none"}, "notes_on_the_results": {"notes": ["The Born charges, as means over directions and each element's atoms, are 2.24 for Cd, −1.91 for Te and −2.56 for S.", "The remaining notes are on the crystal's structure and ground state.", "Learned potentials relaxed some other structures of this formula and put them higher, and DFT didn't calculate them, so one may still be lower."]}, "run_times": {"this_property": ["r²SCAN+rVV10 finite-difference Γ-point phonons with their ground state (8 atoms, 5×5×5 k-mesh): 59 s on 16 vCPUs (AMD EPYC).", "r²SCAN DFPT permittivity and Born charges with their ground state (8 atoms, 5×5×5 k-mesh, 7×7×7 k-mesh for the density and further k-points of its own for the field's response): 42 s on 16 vCPUs (AMD EPYC).", "Together these used 27 vCPU-minutes."]}}